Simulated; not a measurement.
{"formula": "RbLaHgS3", "space_group": "Cmcm", "property": "Bader charges", "method": {"name": "r²SCAN+rVV10, with Bader's analysis of the density", "program": "our DFT code", "known_error": "In our tests on over 100 crystals, our DFT code's and VASP's mean charges of an element differed by 0.01 e in the median, and by about 0.3 e at most, in perchlorates, where our DFT code's match a calculation with all the electrons."}, "notes": ["A Bader charge is not an oxidation state: in a salt it's usually smaller, and in an alloy it also counts how the atoms share the space.", "Our own script averages the atoms' charges, and gives any maximum of the density on a bond between two like atoms of a non-metal or metalloid to those atoms.", "The values leave out spin–orbit coupling.", "The remaining notes are on the crystal's structure and ground state.", "The gap in r²SCAN+rVV10 is typically 20 to 30% too narrow, by our tests."], "structure": {"cell": {"a": 4.292, "b": 14.435, "c": 11.075}, "sites": [["Rb", "4c", 0, 0.2603, 0.25], ["La", "4a", 0, 0, 0], ["Hg", "4c", 0, 0.5482, 0.25], ["S", "4c", 0, 0.9367, 0.25], ["S", "8f", 0, 0.3701, 0.5532]], "relaxed_in": "r²SCAN+rVV10", "starting_structure": "a calculated one from the Alexandria database"}, "values": {"mean_charges_e": {"Rb": 0.84, "La": 1.92, "Hg": 0.37, "S": -1.04}, "mean_basin_volumes_Å3": {"Rb": 28.3, "La": 20.9, "Hg": 23.4, "S": 33.0}}, "ground_state": {"method": "r²SCAN+rVV10", "program": "our DFT code", "energy_above_hull_meV_per_atom": 16, "magnetic_order": "none"}, "run_times": {"this_property": ["Our DFT code, r²SCAN+rVV10 single point with Bader charges (12 atoms, 108 k-points): 46 s on 4 vCPUs (Intel Xeon)."]}}